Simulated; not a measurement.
{"formula": "Bi3W2SbO12", "space_group": "P1", "property": "large polarons", "method": {"name": "r²SCAN, by Fröhlich's model and Feynman's solution of it, from the band masses, the Born charges and the vibrations at Γ", "program": "dft", "known_error": "In our tests on six simple semiconductors and halides, the electrons' coupling lay within 20% of the value that follows from measurements in five (listed by Devreese, arXiv:cond-mat/0004497) and was half of it in CuCl (whose measured phonon we took from memory), and holes, edges of d or f bands and compounds of Pb, Bi or Po weren't tested."}, "notes": ["Spin–orbit coupling is left out. Where an edge is made of the levels of Bi or W or Sb, other than s levels, it can change that carrier's mass severalfold, and the other values change with the mass.", "Masses are in electron masses, at the polar phonons' energy from each band edge, and α is the Fröhlich coupling. The model leaves out short-range forces, which can trap a carrier whatever its α.", "Here k is in the reciprocal vectors of the cell that is given."], "structure": {"cell": {"a": 5.466, "b": 5.514, "c": 8.752, "alpha": 108.64, "beta": 89.99, "gamma": 90.58}, "sites": [["Bi", "1a", 0, 0, 0], ["Bi", "1a", 0.0536, 0.3608, 0.6887], ["Bi", "1a", 0.5027, 0.8547, 0.6869], ["W", "1a", 0.0215, 0.7261, 0.3414], ["W", "1a", 0.5266, 0.2282, 0.34], ["Sb", "1a", 0.5604, 0.4882, 0.9894], ["O", "1a", 0.1015, 0.9047, 0.556], ["O", "1a", 0.2456, 0.7313, 0.8326], ["O", "1a", 0.2402, 0.4771, 0.3058], ["O", "1a", 0.2977, 0.9818, 0.3031], ["O", "1a", 0.3091, 0.2354, 0.839], ["O", "1a", 0.4478, 0.402, 0.5556], ["O", "1a", 0.5907, 0.2005, 0.1239], ["O", "1a", 0.7489, 0.7153, 0.8455], ["O", "1a", 0.789, 0.0612, 0.3757], ["O", "1a", 0.753, 0.5637, 0.3808], ["O", "1a", 0.7968, 0.2287, 0.8515], ["O", "1a", 0.9534, 0.6885, 0.1253]], "relaxed_in": "r²SCAN", "starting_structure": "a calculated one from the Materials Project"}, "values": {"electron_frohlich_coupling": 3.54, "electron_polaron_binding_meV": 193, "electron_polaron_mass_m_e": null, "hole_frohlich_coupling": 5.8, "hole_polaron_binding_meV": null, "hole_polaron_mass_m_e": null, "mean_longitudinal_polar_phonon_meV": 51}, "ground_state": {"method": "r²SCAN", "program": "dft", "energy_above_hull_meV_per_atom": 8, "magnetic_order": "none"}, "notes_on_the_results": {"notes": ["ε∞ is 5.65 and ε₀ is 52.1, and 1/ε∞ − 1/ε₀, as a mean over directions, is 0.157. The longitudinal polar modes that screen most lie between 13 and 103 meV. One mean stands for them only roughly.", "Electrons, at a point near k = (0.11, 0.01, −0.45): the conductivity mass is 1.6, and α uses ⟨√m⟩² = 1.7. Summed over the polar modes, α is 3.54, and with a mean phonon of 52 meV the length √(ħ/2mω) is 6.6 Å. The polaron is bound by 193 meV, and its mass is 4.7. With the band's anisotropy, the coupling adds to the polaron's mass, to first order, as α = 4.70 would in a round band. By direction and band, the masses run from about 0.65 to 14 or more, so one mass stands for them only roughly. The band is no ellipsoid, and by a rough estimate its warping could change the polaron's mass by over a fifth. So the polaron's mass counts as no value.", "Holes, at a point near k = (0.48, −0.45, 0.66): the conductivity mass is 3.9, and α uses ⟨√m⟩² = 4.4. Summed over the polar modes, α is 5.80, and with a mean phonon of 51 meV the length √(ħ/2mω) is 4.1 Å. The polaron is bound by 332 meV, and its mass is 38. With the band's anisotropy, the coupling adds to the polaron's mass, to first order, as α = 7.38 would in a round band. By direction and band, the masses run from about 1.9 to 25 or more, so one mass stands for them only roughly. The polaron's binding and mass count as no value, since so strongly coupled a carrier may well trap itself and hop, which a large polaron's model doesn't describe.", "Each band within 0.12 eV of an edge is calculated out to 0.4 Å⁻¹ from it, and interpolated smoothly between the calculated directions. The conductivity mass is from the carriers' mean squared speed in those bands, by Boltzmann's weights. Their kT is set to two fifths of the phonons' energy, so that a parabolic band's current would be carried at that energy.", "For the coupling and the range of masses, a band is taken as a parabola in each direction, which understates α and the polaron's mass where it flattens further out. Where it doesn't reach the phonons' energy, the parabola is fitted where it comes nearest to that, and is rough. In the coupling, a split-off band counts by its Boltzmann factor at 300 K, or is left out if it's over 0.04 eV away and flat in some direction. A polaron's mass is the conductivity mass times the factor that Feynman's whole solution gives for the ellipsoid that best fits its band.", "The remaining notes are on the crystal's structure and ground state.", "Without spin–orbit coupling, a wide gap in r²SCAN of an oxide of Bi is typically within about 10% of the measured edge of absorption."]}, "run_times": {"this_property": ["r²SCAN DFPT Γ-point phonons, permittivity and Born charges with their ground state (18 atoms, 72 k-points, further k-points of its own for the field's response): 78 s on 16 vCPUs (AMD EPYC).", "r²SCAN DFPT Γ-point phonons with their ground state (18 atoms, 240 k-points): 8.2 min on 16 vCPUs (AMD EPYC).", "r²SCAN single point with band energies (18 atoms, 36 k-points, bands at 393 k-points): 41 s on 16 vCPUs (AMD EPYC).", "r²SCAN single point with band energies, 3 runs (18 atoms, 36 k-points): from 18 s (bands at 1 k-point) to 2.0 min (bands at 393 k-points) on 4 vCPUs, summing to 3.2 min.", "r²SCAN single point with band energies (18 atoms, 36 k-points, bands at 393 k-points): 1.9 min on 4 vCPUs (Intel Xeon).", "Together these used 3.0 vCPU-hours."]}}